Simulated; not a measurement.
{"material": "amorphous Si₅₅Sr₂₄Na₂₁ oxide", "nominal_atomic_percent": {"Na": 8.59, "O": 59.1, "Si": 22.49, "Sr": 9.82}, "how_its_cells_were_made": "The learned potential PET-MAD-S 1.6 cooled 6 melts of about 98 atoms (starting temperature 3600 to 4200 K) at 79 to 92 K/ps, with its pressure corrected to DFT's, to 45% of their starting temperature, and then to 300 K in a few ps. VASP, in r²SCAN+rVV10 without spin, then relaxed each glass's atoms and volume at 0 K. Springs kept the hot anions from pairing. So fast a quench leaves more disorder than a real glass has, and the composition may really crystallise or unmix.", "cell": "Number 5 of 6. One cell's values scatter about the glass's.", "atoms_in_the_cell": {"Na": 8, "O": 58, "Si": 22, "Sr": 10}, "structure": {"method": "A learned potential's quench, last relaxed in r²SCAN+rVV10 by our DFT code.", "cubic_cell_side_angstrom": 11.182, "positions_angstrom": {"Na": [[10.05, 9.6, 6.73], [3.05, 8.7, 0.14], [0.89, 5.63, 0.76], [6.84, 7.2, 6.73], [4.65, 0.53, 1.81], [3.3, 3.75, 9.8], [0.54, 4.48, 6.76], [3.55, 3.7, 2.1]], "O": [[0.97, 8.76, 2.75], [3.54, 1.42, 8.2], [3.4, 10.2, 9.39], [7.06, 4.76, 7.3], [0.2, 3.45, 4.66], [3.36, 0.9, 5.52], [7.76, 9.53, 4.66], [1.16, 7.97, 10.11], [4.76, 5.7, 8.01], [10.92, 10.01, 0.06], [8.23, 3.29, 5.42], [7.8, 9.07, 10.88], [0.56, 5.51, 3.07], [0.68, 5.66, 8.76], [10.64, 10.85, 3.25], [5.76, 10.55, 8.73], [7.45, 0.83, 3.95], [3.97, 1.38, 10.82], [8.05, 9.42, 8.17], [3.95, 10.0, 6.81], [9.96, 3.57, 2.57], [5.26, 10.6, 4.48], [10.96, 8.63, 5.02], [8.97, 3.12, 8.0], [2.37, 3.06, 6.45], [1.23, 0.8, 7.23], [5.58, 3.61, 9.25], [9.45, 8.56, 2.86], [2.79, 10.45, 1.81], [2.85, 6.03, 10.28], [3.33, 7.87, 2.7], [5.46, 5.16, 1.19], [7.86, 0.86, 8.76], [4.51, 7.3, 5.74], [2.52, 7.4, 7.92], [5.22, 8.52, 0.18], [10.26, 4.37, 0.06], [6.96, 8.72, 2.2], [10.48, 1.33, 9.06], [6.49, 10.91, 0.84], [9.61, 1.75, 0.76], [1.39, 3.05, 2.15], [9.84, 8.14, 9.56], [7.56, 6.98, 9.19], [9.51, 0.69, 6.73], [6.98, 4.57, 3.22], [1.62, 0.79, 9.86], [3.85, 4.2, 4.27], [7.82, 3.73, 0.82], [9.5, 5.31, 6.65], [2.84, 5.53, 6.38], [0.22, 10.01, 8.64], [7.54, 7.07, 4.21], [5.66, 2.65, 1.92], [4.87, 8.08, 8.24], [6.81, 11.14, 6.45], [2.75, 9.74, 4.43], [4.85, 3.59, 6.57]], "Si": [[3.45, 4.15, 5.81], [0.56, 0.41, 8.67], [5.59, 4.32, 7.84], [7.16, 10.78, 7.97], [9.22, 1.5, 8.04], [7.94, 8.42, 3.48], [6.86, 10.85, 4.83], [9.46, 3.34, 0.99], [2.64, 1.52, 6.84], [8.46, 4.1, 6.75], [6.46, 9.32, 0.7], [3.25, 0.64, 9.64], [3.9, 6.86, 7.16], [0.41, 3.89, 3.13], [8.22, 8.38, 9.48], [1.81, 6.67, 9.23], [11.14, 9.06, 9.99], [6.48, 4.06, 1.78], [4.48, 9.62, 8.29], [2.55, 9.25, 2.83], [3.85, 10.52, 5.3], [10.82, 9.27, 3.57]], "Sr": [[9.19, 5.36, 4.1], [1.73, 7.04, 4.62], [8.96, 10.77, 1.36], [5.36, 6.39, 10.33], [9.8, 1.61, 4.52], [5.25, 6.53, 3.41], [0.91, 0.81, 1.21], [6.41, 1.85, 10.75], [9.58, 5.46, 9.27], [6.05, 2.75, 4.45]]}}, "density": {"method": "The volume that VASP's r²SCAN+rVV10 gave after the learned potential's quench.", "known_error": "It was 4% from the measured density (root mean square) in 45 oxide glasses and dense films.", "g_per_cm3": 3.09}, "thermal_conductivity": {"method": "Calculated by the harmonic theory of Allen and Feldman, in r²SCAN+rVV10 without spin, by our plane-wave PAW DFT code. That relaxed the cell's atoms again at its volume, to 0.003 eV/Å, and found its force constants by perturbation theory, at 500 eV and Γ. They were interpolated to 4×4×4 wavevectors, with the long-ranged forces of the Born charges. A mode's diffusivity sums its couplings to the others by the heat flux, and we gave that sum's delta function a Gaussian's standard deviation of 1.2 meV, which is four spacings of the lower half of the modes. The modes have Bose–Einstein statistics, and the structure is frozen at every temperature. Anharmonicity, the long free paths of sound waves, any electrons' heat and a film's interfaces are left out.", "known_error": "It usually reads low, and it failed its check on films. For about 55 bulk oxide glasses at room temperature, it gave a median 0.8 of the measured value, and 0.65 to 1.1 for eight in ten. About a quarter of those were measured as diffusivities, which we multiplied by our own heat capacities. For 19 oxide and nitride films the median was 0.8 too, but that range was 0.5 to 1.6, and it predicted the changes between one laboratory's films no better than assuming none. In–Zn and In–Ga–Zn oxides read 0.45 to 0.75, and no oxide of Hf or Zr could be checked. Other temperatures are nearly unchecked, and the cold values can be much lower still, as Si₃N₄'s was at 100 K.", "at_300_k_w_per_m_k": 0.69, "along_x_y_and_z_at_300_k_w_per_m_k": [0.853, 0.635, 0.581], "by_temperature_w_per_m_k": {"100 K": 0.405, "150 K": 0.521, "200 K": 0.597, "250 K": 0.65, "300 K": 0.69, "400 K": 0.744, "500 K": 0.778, "600 K": 0.8}}, "dielectric_response": {"method": "Perturbation theory in r²SCAN+rVV10 by our DFT code, on a shifted 2×2×2 mesh, with the ions' part from the harmonic modes at Γ. One soft mode can dominate that part in a cell.", "known_error": "These weren't themselves checked against measurements. In 356 oxide cells both constants were a median 2% above those of a method in VASP, whose static constant erred by about 25% against measured oxides. That one was 1.6 to 1.8 times too high for five of nine films with much La or Zr, and only 0.4 to 0.6 of the four highest measured constants, those of Nb₂O₅, SrTa₂O₆, LaLuO₃ and a bismuth borate.", "electronic_dielectric_constant": 2.5, "static_dielectric_constant": 7.68, "mean_born_charges_e": {"Na": 1.1, "O": -1.72, "Si": 3.04, "Sr": 2.38}}, "run_times": ["r²SCAN+rVV10 relaxation, perturbation theory with a field and Allen–Feldman sums in our DFT code (98 atoms): 474 s on 16 vCPUs (AMD EPYC)."]}